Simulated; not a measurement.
{"formula": "HoRhIn5", "space_group": "P4/mmm", "property": "phonon-limited electrical resistivity", "method": {"name": "Harmonic phonons and their coupling to the electrons by linear response in r²SCAN, without spin–orbit coupling, and then the Boltzmann equation, whose result our own script scales to the converged plasma energy", "program": "our DFT code", "known_error": "In our tests it gave 0.35 to 1.6 times the measured resistivities of 37 compounds, and typically 0.85 times, but no crystal in those tests has 4f moments."}, "notes": ["The mesh of phonons stands for a supercell 12 Å wide. The electrons' smearing of 0.4 eV, with which the phonons were calculated, can hide a weak charge-density wave. For the sums over the Fermi surface, the phonons and their coupling were interpolated onto a much denser mesh.", "The resistivity that is given without an axis is the inverse of the conductivity's mean over directions, the mean free path is a mean too, and the plasma energy a root mean square.", "The 4f moments of Ho, which would scatter the carriers too, are left out.", "In our tests on 20 superconductors, λ in r²SCAN was typically 1.5 times the value inferred from experiment.", "The remaining notes are on the crystal's structure and ground state.", "Ho is calculated as trivalent, with its 4f electrons held in the core, so their moment and levels are left out. Its PAW file is pslibrary's, regenerated with an added f projector that was set by agreement with VASP."], "values": {"resistivity_300K_microohm_cm": 14, "resistivity_by_axis_300K_microohm_cm": {"a": 13, "c": 20}, "resistivity_rise_300K_percent_per_K": 0.35, "resistivity_77K_microohm_cm": 2.8, "resistivity_of_8nm_wire_along_best_of_three_axes_300K_microohm_cm": 28, "current_weighted_mean_free_path_300K_nm": 13, "drude_lifetime_300K_fs": 14, "electronic_thermal_conductivity_by_wiedemann_franz_300K_W_per_m_K": 51, "plasma_energy_eV": 5.0, "plasma_energy_by_axis_eV": {"a": 5.3, "c": 4.2}, "root_mean_square_fermi_speed_1e6_m_per_s": 0.83, "states_of_both_spins_at_fermi_level_per_eV_per_atom": 0.31, "electron_phonon_coupling_lambda": 0.3, "transport_electron_phonon_coupling": 0.3, "phonon_energy_below_which_half_of_the_transport_coupling_lies_meV": 11, "phonon_energy_below_which_half_of_the_resistivity_at_77K_lies_meV": 10}, "structure": {"cell": {"a": 4.618, "c": 7.416}, "sites": [["Ho", "1a", 0, 0, 0], ["Rh", "1b", 0, 0, 0.5], ["In", "1c", 0.5, 0.5, 0], ["In", "4i", 0, 0.5, 0.3005]], "relaxed_in": "r²SCAN", "starting_structure": "a calculated one from the Materials Project"}, "ground_state": {"method": "r²SCAN", "program": "our DFT code", "energy_above_hull_meV_per_atom": 0, "magnetic_order_without_4f_moments": "none"}, "notes_on_the_results": {"notes": ["In μΩ cm, the resistivity is 1207 times the transport coupling, λ_tr, over the square of the plasma energy in eV, times 0.98 for how fully 300 K excites the phonons, and times 0.98 for the rest: the current favours the states that scatter least, and the bands change within kT of the Fermi level. The rise with temperature and the value at 77 K are by Ziman's formula, which at 77 K lay 10 to 80% above the full Boltzmann equation in our tests.", "The wire is a square one along a, the best of three directions at right angles, whose walls scatter every electron diffusely. Wires in other directions may differ: in our two tests on cubic metals, they gave up to 7% more in NiAl, and about twice as much in ReO₃.", "The mean free path isn't scaled to the converged plasma energy, and its convergence with the mesh for the Fermi surface wasn't checked. With an eighth of the points on the mesh for the Fermi surface, the resistivity comes out 1% lower, and the wire's differs by under 1%. The full mesh's density of states is within 3% of the converged one. The phonons' own mesh wasn't refined. At q = (0, 0, 0.5), q = (0.5, 0, 0.5) and q = (0.5, 0.5, 0.5) in the reciprocal axes of the cell that is given, where a distortion would double the primitive cell, the phonons are merely interpolated, so an instability there could be missed."]}, "run_times": {"this_property": ["Our DFT code, r²SCAN single point, 2 runs (7 atoms): 5 s (75 k-points) and 19 s (576 k-points) on 4 vCPUs (Intel Xeon).", "Our DFT code, r²SCAN relaxation (7 atoms, 256 k-points, 2 steps): 13 s on 4 vCPUs (Intel Xeon).", "Our DFT code, r²SCAN DFPT electron–phonon coupling with its ground state, Boltzmann resistivity and Eliashberg equations (7 atoms, 216 k-points, 8-point q-mesh, 4,096-point fine k- and q-mesh): 28 min on 16 vCPUs (AMD EPYC).", "Together these used 7.4 vCPU-hours."]}}